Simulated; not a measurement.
{"formula": "Cs2BaPuO6", "space_group": "Fm-3m", "property": "spin–orbit splittings at the band edges", "method": {"name": "r²SCAN with spin–orbit coupling", "program": "dft", "known_error": "In our tests on 11 semiconductors with no atom heavier than tellurium, r²SCAN's split-off energies were typically 5% under the measured ones (in Carrier and Wei, arXiv:cond-mat/0403409), while its gaps are usually too narrow, and its spin splittings have had only one test against measurement (Sakano et al., arXiv:1205.3005)."}, "notes": ["The bands, and so the gap, were made self-consistent with spin–orbit coupling, with no atom moved.", "The crystal has an inversion, which with time reversal keeps every level twofold, so no band's spins are split.", "The remaining notes are on the crystal's structure and ground state.", "The ground state's two gaps alone don't show whether spin–orbit coupling has inverted the bands.", "Where empty 5f levels set the gap, that in r²SCAN can be far narrower than a hybrid functional's, and we haven't tested it against measurement.", "With spin–orbit coupling a gap in r²SCAN is usually too narrow, unless the bands are inverted, so it needn't be nearer the real one than the gap without."], "caution": "Some of these results are doubtful; see the notes after them.", "values": {"r²SCAN_gap_without_the_coupling_eV": 0.58, "r²SCAN_gap_with_the_coupling_eV": 0.21, "valence_top_at": "Γ", "conduction_bottom_at": "L", "valence_spin_splitting_meV": 0, "valence_spin_splitting_coefficient_α_eV_Å": 0, "conduction_spin_splitting_meV": 0, "conduction_spin_splitting_coefficient_α_eV_Å": 0}, "structure": {"cell": {"a": 9.238}, "sites": [["Cs", "8c", 0.25, 0.25, 0.25], ["Ba", "4a", 0, 0, 0], ["Pu", "4b", 0.5, 0.5, 0.5], ["O", "24e", 0.2871, 0, 0]], "relaxed_in": "r²SCAN", "starting_structure": "a calculated one from the Alexandria database"}, "ground_state": {"method": "r²SCAN", "program": "dft", "energy_above_hull_meV_per_atom": 55, "magnetic_order": "none"}, "notes_on_the_results": {"notes": ["Without the coupling, the valence edge at Γ is a threefold level. With it, the second pair of levels there lies under 1 meV lower than the first, and the third 624 meV lower. The closest fit to one threefold level has a split-off energy of 624 meV. That doesn't count as a value, since without the coupling another level lies 315 meV lower, and the coupling here may be strong enough to mingle the two.", "Without the coupling, the conduction edge isn't a threefold level that lies clear of the other bands, so it gets no split-off energy."]}, "run_times": {"this_property": ["r²SCAN+SOC single point with band energies (10 atoms, 4×4×4 k-mesh, with a search for the band edges over many further k-points): 42 s on 16 vCPUs (Intel Xeon)."]}}